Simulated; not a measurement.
{"formula": "Sr2YF8", "space_group": "P-1", "property": "magnetic ordering temperature, exchange couplings and magnons", "method": {"name": "r²SCAN linear response, with a classical Monte Carlo", "program": "The DFT code and UppASD 6.0.2", "known_error": "Our tests had too few crystals with such spins to give its error."}, "notes": ["These values belong to the calculated collinear order, which may well not be the real one, and another order would have others.", "The spins are turned slightly, with all the electrons free to relax, and the energy is mapped on E = −Σ J e·e over pairs of unit vectors, so a positive J favours parallel spins.", "The response is on a k-mesh of 45 points, with 452 empty bands and a smearing of 0.05 eV.", "The Curie–Weiss temperature is much rougher than an ordering temperature, and can have the wrong sign where couplings compete.", "An element's sites are numbered as they come in the structure.", "The remaining notes are on the crystal's structure and ground state.", "Where the moments lie on non-metals, the gap in r²SCAN can be far narrower than a hybrid functional's.", "r²SCAN can choose the wrong magnetic order, or give one to a crystal that really has none."], "caution": "Some of these results are doubtful; see the notes after them.", "structure": {"cell": {"a": 6.807, "b": 6.942, "c": 7.457, "alpha": 64.7, "beta": 82.29, "gamma": 71.5}, "sites": [["Sr", "2i", 0.0058, 0.6349, 0.6804], ["Sr", "2i", 0.4777, 0.7851, 0.3529], ["Y", "1a", 0, 0, 0], ["Y", "1e", 0.5, 0.5, 0], ["F", "2i", 0.0724, 0.9862, 0.2873], ["F", "2i", 0.1445, 0.6145, 0.0004], ["F", "2i", 0.1812, 0.2294, 0.814], ["F", "2i", 0.2234, 0.5234, 0.4263], ["F", "2i", 0.2986, 0.0649, 0.5147], ["F", "2i", 0.3633, 0.8211, 0.0409], ["F", "2i", 0.3734, 0.2035, 0.2293], ["F", "2i", 0.3848, 0.5773, 0.7049]], "relaxed_in": "r²SCAN", "starting_structure": "a calculated one from the Alexandria database"}, "values": {"neel_temperature_K": null}, "ground_state": {"method": "r²SCAN", "program": "dft", "energy_above_hull_meV_per_atom": 79, "magnetic_order": "antiferromagnetic", "kind_of_order_is_decided_in_this_method": false}, "notes_on_the_results": {"notes": ["None of the figures below is given as a value, since its spins lie on molecules or small clusters, whose atoms turn together, and the model takes each atom for a spin of its own.", "In this calculation it is an insulator. Its spins are F7 0.38 and F5 0.61 μB, with what they induce around them.", "The chief couplings in meV, each with the first atom's number of such neighbours and how their spins lie: F7–F5 +305.8 (1 at 2.00 Å, parallel), +0.7 (1 at 2.75 Å, parallel), +0.15 (1 at 5.30 Å, opposed), +0.04 (1 at 5.92 Å, opposed); F5–F5 −2.3 (1 at 2.61 Å, parallel); F7–F7 +1.1 (1 at 4.03 Å, parallel), +0.9 (1 at 4.74 Å, opposed).", "All of one atom's couplings add up to: F7 +307, F5 +305 meV. In such a sum each counts as positive where it favours this order. The model fades them out between 7 and 14 Å, and each sum is of the faded ones, though the chief couplings are given whole. In the model, parallel spins lie 0.07 meV per spin above this order, with the structure held.", "This order isn't quite stable in the model, but cooling it in UppASD finds nothing that is lower by a thousandth of its energy.", "In a classical Monte Carlo (UppASD) it is disordered even at a twenty-fifth of the 1180 K of mean field, so no ordering temperature or magnons are given. Its couplings of over a twentieth of the strongest join the spins only into small groups. The Curie–Weiss temperature is +1060 K for these classical spins.", "With the same couplings, quantum spins that all had one S would have mean-field and Curie–Weiss temperatures (S + 1)/S times as large as these classical ones. But the model's moments differ in size, and if the real spins do too, no such factor holds.", "The remaining notes are on the crystal's structure and ground state.", "The crystal's relaxation began in space group C2/m with 11 atoms in the primitive cell, and didn't keep that symmetry.", "Against the structure on which the magnetic orders were first compared, the lowest one's relaxation strains the crystal by up to 4.1% and shifts atoms by up to 0.37 Å."]}, "run_times": {"this_property": ["r²SCAN single point (44 atoms, 32 k-points, spin-polarised, light settings): 21 s on 16 vCPUs (AMD EPYC).", "r²SCAN single point with exchange couplings (44 atoms, 45 k-points, spin-polarised): 22 min on 16 vCPUs (AMD EPYC).", "UppASD, classical Heisenberg Monte Carlo temperature scan with the model's ground state and spin waves (8 spins and 628 couplings per cell, supercells of some thousands of spins): 7 s on 16 vCPUs (Intel Xeon).", "Together these used 6.0 vCPU-hours."]}}